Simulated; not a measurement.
{"formula": "YCrGeO5", "space_group": "Pbam", "property": "relaxed structure and formation energy", "method": {"name": "r²SCAN+U (U = 1 eV on Cr)", "program": "dft", "known_error": "On oxides and halides with a U in our tests, it missed measured formation enthalpies by 0.03 eV per atom and volumes by 1% on average. Its competing phases and elements may have used one too. Put on one zero, their energies agreed within 0.13 meV per atom in nine of ten, but about one magnetic run in fifty ended in another state."}, "notes": ["A learned potential took the relaxation's first steps, and DFT finished it. No distortion of lower symmetry was looked for, except any that an order of spins or orbitals brings, so the crystal may be unstable against one.", "The hull is built from a list of measured and predicted phases of these elements, in the same method. Most of those were relaxed by a learned potential and then loosely by DFT, which in a few left the potential's cell as it was.", "The energies of the metals with a U, and of O₂, F₂ and Cl₂, each have a shift that is fitted to measured formation enthalpies.", "A label such as O1 counts that element's sites, in the structure's order.", "Our list of phases has no other structure of this formula, so none was compared.", "The relaxed crystal is itself among the listed phases, one from the Materials Project.", "In our tests on oxides, the gap in r²SCAN with a U missed measured ones by 0.5 eV on average, and was about as often too wide as too narrow.", "r²SCAN+U can choose the wrong magnetic order, or give one to a crystal that really has none."], "values": {"formation_energy_eV_per_atom": -2.777, "energy_above_hull_meV_per_atom": 0, "band_gap_eV": 3.44, "gap_is_direct": false, "least_direct_gap_eV": 3.51, "density_g_per_cm3": 5.52, "volume_Å3_per_atom": 11.03, "magnetic_order": "antiferromagnetic", "kind_of_order_is_decided_in_this_method": true, "net_moment_μB_per_formula_unit": 0.0, "dimensions_of_bonding": 3, "is_polar": false, "nearest_neighbours_Å": {"Ge–O": 1.75, "Cr–O": 1.96, "Y–O": 2.28}, "neighbours": {"Y": "8 O at 2.28 to 2.51 Å", "Cr": "6 O (4 at 1.96 and 2 at 1.99 Å) [CrO₆ octahedron, angles 86 to 94°]", "Ge": "5 O (1 at 1.75, 2 at 1.83 and 2 at 1.91 Å) [GeO₅ square pyramid]", "O1": "2 Ge at 1.91 Å (101° apart) and 2 Y at 2.44 Å", "O2": "2 Cr at 1.96 Å (94° apart) and 2 Y at 2.28 and 2.37 Å", "O3": "1 Ge at 1.75 Å and 2 Cr at 1.96 Å", "O4": "1 Ge at 1.83 Å, 1 Cr at 1.99 Å (Ge–O–Cr 127°) and 2 Y at 2.36 and 2.51 Å"}, "shortest_distances_of_other_pairs_Å": {"Cr–Cr": 2.82, "Ge–Ge": 2.95, "Y–Cr": 3.28, "Cr–Ge": 3.4, "Y–Ge": 3.43, "Y–Y": 3.63}, "lowest_mixture_of_other_formulas": [{"formula": "Y2Ge2O7", "space_group": "Fd-3m", "share_of_atoms": 0.688, "formation_energy_eV_per_atom": -2.948, "structure_is_from": "the Materials Project"}, {"formula": "Cr2O3", "space_group": "R-3c", "share_of_atoms": 0.312, "formation_energy_eV_per_atom": -2.375, "structure_is_from": "the Materials Project"}], "energy_above_that_mixture_meV_per_atom": -8}, "structure": {"cell": {"a": 7.365, "b": 8.424, "c": 5.688}, "sites": [["Y", "4g", 0.1447, 0.3259, 0], ["Cr", "4e", 0, 0, 0.2522], ["Ge", "4h", 0.1136, 0.644, 0.5], ["O", "4f", 0, 0.5, 0.2872], ["O", "4g", 0.1693, 0.0556, 0], ["O", "4h", 0.1622, 0.0768, 0.5], ["O", "8i", 0.1056, 0.783, 0.252]], "relaxed_in": "r²SCAN+U (U = 1 eV on Cr)", "before_relaxation": {"source": "a calculated one from the Materials Project", "space_group": "Pbam", "cell": {"a": 7.443, "b": 8.486, "c": 5.809}, "sites": [["Y", "4g", 0.1434, 0.3265, 0], ["Cr", "4e", 0, 0, 0.2505], ["Ge", "4h", 0.1174, 0.6444, 0.5], ["O", "4f", 0, 0.5, 0.2886], ["O", "4g", 0.1684, 0.0573, 0], ["O", "4h", 0.1574, 0.0815, 0.5], ["O", "8i", 0.1108, 0.7821, 0.2506]]}}, "notes_on_the_results": {"notes": ["Through its 8 O, Y shares edges with 3 Y, 4 Cr and 2 Ge, and corners with 2 Y and 4 Ge. Through its 6 O, Cr shares edges with 4 Y and 2 Cr, and corners with 4 Ge. Through its 5 O, Ge shares edges with 2 Y and 1 Ge, and corners with 4 Y and 4 Cr.", "The formation energy is relative to hcp Y (ferromagnetic in r²SCAN, unlike the real metal; the moments lower that metal by about 40 meV per Y atom), Cr's fitted energy, diamond Ge and O₂'s fitted energy.", "Occupations of the d shells' natural orbitals, out of 1 for each spin, with U = 1 eV on Cr: Cr, majority 0.98 × 3, 0.31, 0.30 and minority 0.25, 0.24, 0.10, 0.09 × 2.", "The band gap is indirect, from a point near k = (0.5, 0.5, 0.44) to Γ. The least direct gap lies at Γ. Here k is in the reciprocal axes of the conventional cell."]}, "run_times": {"relaxation_and_ground_state": ["The learned potential PET-OMat, first guess at the structure, which DFT may not use (32 atoms): 11 s on 4 vCPUs (AMD EPYC).", "r²SCAN+U single point, 12 runs: from 18 s (32 atoms, 24 k-points, spin-polarised) to 3.8 min (64 atoms, 12 k-points, spin-polarised, light settings) on 4 vCPUs, summing to 11 min.", "r²SCAN+U single point, 11 runs (spin-polarised): from 10 s (32 atoms, 24 k-points, light settings) to 43 s (32 atoms, 120 k-points) on 16 vCPUs (AMD EPYC), summing to 5.0 min.", "r²SCAN+U relaxation (32 atoms, 24 k-points, spin-polarised, 6 steps): 35 s on 4 vCPUs (AMD EPYC 9R45).", "r²SCAN+U relaxation (64 atoms, 18 k-points, spin-polarised, 5 steps): 5 s on one H100 GPU.", "r²SCAN+U relaxation (32 atoms, 24 k-points, spin-polarised, 5 steps): 23 s on 16 vCPUs (AMD EPYC).", "r²SCAN+U single point with band energies, 3 runs (32 atoms, 120 k-points, spin-polarised): from 51 s (bands at 21 k-points) to 82 s (bands at 53 k-points) on 16 vCPUs (AMD EPYC), summing to 3.1 min.", "Together these used 3.1 vCPU-hours and 5 s of an H100."]}}